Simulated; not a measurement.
{"film": "Mo3Si", "face": "Mo₃Si(110)", "precursor": "MoO2Cl2", "co_reactants": ["SiCl4", "H2"], "about": "A calculated cycle of thermal atomic layer deposition (ALD), in growth on one face of the film itself, so it says nothing of nucleation on another material. Its values are calculated, and use a measurement only where they say so. The precursor and the process may never have been tried, and volatility wasn't calculated. * marks an adsorbed species, (g) a gas and (s) a solid. Formulas show which atoms are joined, and no multiple bonds.", "caveat": "In rev-vdW-DF2's tests of this slab with Cl, CO and an adatom, a finer k-mesh than the energies' moved an energy of adsorption by up to 0.008 eV (0.5%), a wider cell (where the site was the same) by 0.005 eV (0.3%), and more held layers by 0.05 eV (3.1%), where the percentages are of those energies' mean size.", "series": ["Thermal ALD on Mo₃Si(110) with SiCl4 and then H2, in which the metal's precursor changes", "Thermal ALD on Mo₃Si(110) from MoO2Cl2, in which the co-reactant changes", "Thermal ALD from MoO2Cl2 and SiCl4 and then H2, in which the film or its face changes"], "conditions": "MoO2Cl2 at 10 Pa for 2 s, then SiCl4 at 100 Pa for 10 s, then H2 at 100 Pa for 10 s, each followed by 5 s in vacuum.", "method": {"slab": "The slab was cut from the crystal at rev-vdW-DF2's lattice (a = 4.891 Å), and is 6.7 Å thick, with its lowest 44% of atoms held and Si outermost. In rev-vdW-DF2 it had the lowest surface energy of 15 endings of 5 low-index faces that aren't polar, each in its smallest cell, at chemical potentials midway between those of the film's equilibria with its two neighbouring solids.", "dft": "Plane-wave PAW DFT in our DFT code. Each adsorbed fragment and each step was calculated alone on a slab about 11 to 14 Å wide. Learned potentials proposed poses and paths, and rev-vdW-DF2 gave the structures and the adsorbates' harmonic vibrations. r²SCAN+rVV10, optB88-vdW and RPBE are single points on those. optB88-vdW is close kin to rev-vdW-DF2, so their agreement shows little. RPBE has no dispersion, and can leave a molecule unbound on those structures, which acts as a false barrier to its landing, so its kinetics means little for bulky precursors.", "network": "The steps were listed by rule: the loss of each ligand, the scissions of small fragments, chosen transfers of H and of ligands, and the ways to volatile products. A step outside that list may be faster. A metal complex or silane that any of our cycles doses is taken only in the pose in which it lands, even where a step makes it on the face. Some have a form that is lower by 0.2 to about 2 eV, so such a step can be far too slow.", "rates": "Harmonic transition-state theory, on the adsorbates' own modes less a saddle's lowest, with those under 50 cm⁻¹ raised to that, and ideal gases with their full entropy. There's no tunnelling, and equivalent paths count once. Diffusion and a molecule's landing in its adsorbed state are assumed to have no barrier. An atom joins or leaves a solid, with no barrier, as a bare adatom. On a flat face a lone one usually lies well above the solid, so the last ligand may leave more easily at a real step or island. A metal atom can also do so with one of the face's O, as at a kink, and in a further run with one halogen. Either can give etching, which may or may not be real. Where DFT's layers of a compound film's own elements, or of Al or Zn, gather into islands, atoms also pass straight between those and the solids, which can speed etching as well as growth, though a step's values are a lone adatom's. Other atoms first have to leave theirs.", "simulation": "Our own mean-field rate equations, with 15 sites a nm² and nothing fitted to measurements, ran from the clean face for up to 100 cycles. Residues can go on building up for thousands, so even a growth that isn't marked as still changing may later fall, or stop. By-products never return, one with a metal, Si or B but no C or H leaves no faster than its vapour pressure in that functional allows (where it isn't also a reactant, and the calculated solids and 100 Pa of O2 can make it up; RPBE's is often many powers of ten above the others', and can give false etching), and the face keeps its structure. In a cycle, residues stay on top and block the face, and a solid that their chemical potentials favour is only noted. The precursor was also run by itself, on the steps that all its cycles on this face share, and once more with its metal's carbides, nitrides, oxides and phosphides free to grow and one atomic layer of the film within reach. Any carbon of its own can also become graphite, with no barrier, in a third such run, and in no other. In those three its own O, and its N except on a nitride, are crowded as its other fragments are. No other solid has a surface of its own, so the model can miss the growth of an oxide that ends a real window. The cycles ended sooner only where they repeated exactly, or were very slow to integrate. Any others are marked as still changing if their deposit varied by over 5% plus 0.005 atoms a nm² in the last 30, unless they swing. A swing's mean can depend on the time steps. The metal and each calculated compound of the film's two elements can grow, with no barrier to nucleation or to mixing, though a bare metal atom reaches a compound only through its pure solid, and one atomic layer of the earlier film can react in each cycle, or in the whole of a reactant's run by itself. Many windows rest on that depth. Si or B that nothing takes up stays adsorbed, so its dose limits itself by assumption. Bare foreign adatoms that are under 1e-20 a site name no solid, unless the face also holds islands of them, or bare carbon chains.", "crowding": "A fragment's binding weakens as in DFT's layers of it, or of one with the same two or more atoms other than H, and steeply beyond the densest, which a small cell can make too sharp for a large ligand. Any other, and NH3, is raised by the layer's spreading pressure times its van der Waals footprint, and if it's volatile by at most its binding. Any attraction in DFT's layers is left out, unless single atoms gather into islands. A gas with a calculated vapour pressure counts as volatile above 1e-4 Pa, a sharp switch that can itself start or stop the growth. Only this cycle's own layers lend their curves, so another cycle on this face may crowd the same fragment differently. A molecule that may lie on top of the layer takes almost no room, so one that evaporates slowly can pile up past a layer. A metal complex's saddle is raised as its reactants are, and any other by the mean of its two sides. There are no hydrogen bonds between unlike species, so NH3 and H2O are hindered too much. In 5678 of our rev-vdW-DF2 calculations of a fragment or a saddle in a layer of another, made after this rule was chosen, the mean rise was 0.52 eV, and 0.80 eV by this rule, whose mean error was 0.50 eV (77% of the rises' mean size). 40% of those layers were of O, CO, Cl or F, and 75% on pure metals. A full layer can jam, since a step's products need their whole size in it, which can give a false lack of growth. Growth can be very sensitive to those sizes: making one residue 7% smaller cut one cycle's a hundredfold, and giving fragments that differ only in H their own sizes, in place of one, moved some onsets by over 200 K, in several functionals alike. The model also assumes that H crowds only H, that bare metal atoms crowd only each other, that a co-reactant's own O, N, halogen, Si, B, Al or Zn species crowd only each other (but for O beside a halide or oxide precursor), and that all the rest crowd each other. In DFT's layers those groups do crowd each other. The assumption stands in for a real layer's defects and for reactions on top of it, so the groups' amounts can add up to more than a real face holds. One further run has a single group."}, "checks_against_measurements": ["This model missed our pass mark against published processes (70% of each outcome right, and temperatures within 50 K, better than guessing their median and 75% in order). So did an earlier version, whose cases guided its changes. It ran at its own doses, on flat faces, and is fitted to no case, but wasn't built blind to any. Growth counted, self-limited or not, at any temperature that the paper tried, unless one foreign solid stayed favoured. The figures are rev-vdW-DF2's. Its new cases are too few for a pass. Of 6 processes that grew the metal, it grew it in 3, but all of those are just old cases with one more dose. In 6 that grew an oxide or a nitride, it grew no metal, but nothing else either. For 7 precursors, its temperatures of decomposition were a mean 219 K from the published ones (42% of the absolute temperature; +162 K with its sign), or 120 K (23%; +40 K) if their carbon can become graphite, against 85 K for guessing their median. Many of the published ones are only upper bounds, and one is disputed. On the old cases, which are no test of the changes, it grew the metal in 19 of the 24 that did (RPBE in 4, and rev-vdW-DF2 in 2 if every adsorbate crowds every other), and wrongly in 3 of the 11 that didn't. It was off by 78 K (16%; +58 K) in 18 lowest reported temperatures of growth, against 47 K for guessing, and by 267 K (50%; +255 K) in 8 of decomposition, or 126 K (24%; +37 K) with graphite, against 86 K. Temperatures outside 50 to 650 °C count as those ends, and without graphite 9 of the 15 precursors didn't decompose below 650 °C. Most of the processes that grew the metal burn the ligands of Ru, Rh or Ir, and none confirms the model's growth from a chloride, or of a silicide or an aluminide.", "Against the tabulated enthalpies of 26 whole reactions of 12 precursors (halides, carbonyls and RuO₄), for each molecule of precursor, the mean absolute error was 1.57 eV (47% of the mean size) in rev-vdW-DF2, 1.59 (47%) in r²SCAN+rVV10, 1.94 (57%) in optB88-vdW and 1.76 (52%) in RPBE. Every one was too far uphill in every method, so the methods' spread doesn't show this error. VASP repeated three of them in all but RPBE, and was a further 0.05 to 0.36 eV uphill (2% to 13% of the error). In rev-vdW-DF2, 93 differences between them of over 0.3 eV (5.1 on average) were 15% off, and 95% had the right sign. So rev-vdW-DF2 missed our pass mark (0.5 eV and 15%). For 3 that burn two precursors' ligands, the mean absolute error was 5.53 eV (8.9% of the mean size) in rev-vdW-DF2, 4.46 (7.1%) in r²SCAN+rVV10, 5.67 (9.1%) in optB88-vdW and 4.88 (7.8%) in RPBE. So rev-vdW-DF2 missed our pass mark (the same).", "Against 15 barriers of small molecules on Ru, Rh, Ir and NiAl, derived from measurements (three are those of functionals that match molecular beams, one of them RPBE), the mean absolute error was 0.41 eV (46% of the mean size) in rev-vdW-DF2, 0.50 (55%) in r²SCAN+rVV10, 0.35 (39%) in optB88-vdW and 0.16 (18%) in RPBE. On average rev-vdW-DF2 put the 7 from the gas 0.56 eV (77%) too low, the 5 splittings on the surface 0.29 eV (31%) too low and the 3 recombinations 0.28 eV (22%) too high. In rev-vdW-DF2, 29 differences between them of over 0.2 eV (0.87 on average) were 58% off, and 86% had the right sign. So rev-vdW-DF2 missed our pass mark (0.2 eV and 25%, with differences under 50% off and 85% right in sign). RPBE met it. Trends between faces are barely tested. No measured case had a halogen, a precursor or a large ligand, or was on Mo or a silicide.", "Against 9 binding energies of H, O and small molecules on Ru, Rh and Ir, derived from measurements, the mean absolute error was 0.33 eV (29% of the mean size) in rev-vdW-DF2, 0.49 (43%) in r²SCAN+rVV10, 0.33 (29%) in optB88-vdW and 0.29 (25%) in RPBE. In rev-vdW-DF2, all of them were too strong. RPBE's error is mostly that of NH₃ and two alkanes, which it binds too weakly or not at all. In rev-vdW-DF2, 7 differences between them of over 0.2 eV (0.61 on average) were 25% off, and 100% had the right sign. So rev-vdW-DF2 missed our pass mark (0.2 eV and 25%, with differences under 50% off and 85% right in sign). Trends between faces are barely tested. No measured case had a halogen, a precursor or a large ligand, or was on Mo or a compound."], "this_network": {"fragments": 48, "steps": {"with a saddle": 71, "with no saddle on their lowest proposed path": 4, "with an estimated top": 2, "dropped, since a fragment of theirs falls apart by itself": 1}, "layers": 9}, "how_steps_are_given": "Each functional's list is the reaction energy and the barrier (electronic, in eV), and log10 of the rate constant per second at 200, 300 and 400 °C. All are for the bare face, and count from reactants that lie apart, so crowding changes them. A rate is the constant times each reactant's coverage, and a landing's is for one site at its dose's pressure. The bonds and the prefactor are rev-vdW-DF2's, and the prefactor goes with the electronic barrier at 300 °C. The lists of fastest steps rank only scissions, chosen transfers and desorption, and not additions or most other reverse steps, which may be faster.", "cycle": {"simulation": "rev-vdW-DF2's at 325 °C", "outcome": "self-limited growth, with solid SiO2 favoured; a dose converts or removes nearly all of the main solid within reach, so the amounts may depend on that assumed depth", "its last cycle's balance for each Mo atom, to two figures, without traces but with side reactions, which an endless supply of gas can make huge": "2.9 MoO2Cl2(g) + 0.53 SiCl4(g) + 4.9 H2(g) → 0.096 Mo5Si3(s) + 0.17 Mo3Si(s) + 1.9 MoOCl3(g) + 0.045 SiHCl3(g) + 2 HCl(g) + 3.9 H2O(g)", "route": "One closed route along that cycle's net flows, for one unit of Mo3Si. Others run beside it, so its net reaction needn't be the balance.", "net": {"reaction": "3 MoO2Cl2(g) + SiCl4(g) + 11 H2(g) → Mo3Si(s) + 10 HCl(g) + 6 H2O(g)", "electronic energy, and free energy at 200, 300 and 400 °C with each gas at 1 bar, in eV": {"rev-vdW-DF2": [3.23, 3.11, 2.85, 2.62], "r²SCAN+rVV10": [2.73, 2.61, 2.35, 2.12], "optB88-vdW": [4.59, 4.47, 4.21, 3.97], "RPBE": [3.74, 3.61, 3.36, 3.12]}, "agreement": "The functionals agree on the sign at 300 °C, where they differ by up to 1.86 eV, or 58% of its mean size.", "by_other_methods": {"about": "Enthalpy at 298 K, partly from measurement. The gases and the solid's free atoms are in each method, in Gaussians, with rev-vdW-DF2's vibrations. The atoms condense by their elements' measured enthalpies of sublimation (CRC Handbook, 2000), and a compound forms from its elements in rev-vdW-DF2. It has no spin–orbit coupling, whose lowering of a heavy atom would put deposition further downhill. No rate or simulation uses it. Against the tabulated enthalpies of 12 reductions of gaseous halides and oxides by H₂, the mean absolute error was 0.46 eV (20% of the mean size) in ωB97M-V, 0.55 (23%) in ωB97M(2) and 0.35 (15%) in CCSD(T). So ωB97M-V missed our pass mark (0.5 eV and 15%). On the 26 reactions by which the slabs' methods were checked, the mean absolute error was 0.72 eV (21% of the mean size) in ωB97M-V, 0.85 (25%) in ωB97M(2) and 0.32 (9.4%) in CCSD(T). On the 3 that burn ligands, the mean absolute error was 1.68 eV (2.7% of the mean size) in ωB97M-V, 1.68 (2.7%) in ωB97M(2) and 0.32 (2.1%) in CCSD(T) (on the 1 that gave a value). No scored case had Rh or Ir.", "enthalpy_at_25_°C_eV": {"CCSD(T)": -0.47, "ωB97M-V": -1.84, "ωB97M(2)": 1.09}}}, "doses": [{"dose": "MoO2Cl2", "sum": "21/8 Mo5Si3(s) + 7/2 MoO2Cl2(g) → 133/24 Mo3Si(s) + 7/3 SiCl3* + 7 O*", "steps": [{"step": "MoO2Cl2(g) → MoO2Cl2*", "times": "7/2", "rev-vdW-DF2": [-2.97, 0.0, 3.8, 3.7, 3.7], "r²SCAN+rVV10": [-3.19, 0.0, 3.8, 3.7, 3.7], "optB88-vdW": [-2.95, 0.0, 3.8, 3.7, 3.7], "RPBE": [-0.97, 0.0, 3.8, 3.7, 3.7]}, {"step": "MoO2Cl2* → MoO2Cl* + Cl*", "times": "7/2", "rev-vdW-DF2": [-0.13, 0.3, 9.6, 10.2, 10.6], "r²SCAN+rVV10": [-0.15, 0.3, 9.7, 10.2, 10.6], "optB88-vdW": [-0.12, 0.32, 9.4, 10.0, 10.5], "RPBE": [-0.59, 0.0, 12.9, 12.9, 12.9], "bonds_at_the_saddle": "Mo–Cl 3.25 Å", "log10_prefactor": 12.8}, {"step": "MoO2Cl* → MoO2* + Cl*", "times": "7/2", "rev-vdW-DF2": [-0.09, 0.36, 9.1, 9.8, 10.2], "r²SCAN+rVV10": [0.0, 0.44, 8.3, 9.1, 9.6], "optB88-vdW": [-0.08, 0.35, 9.2, 9.8, 10.3], "RPBE": [-0.13, 0.45, 8.1, 8.9, 9.5], "bonds_at_the_saddle": "Mo–Cl 3.69 Å", "log10_prefactor": 12.9}, {"step": "MoO2* → MoO* + O*", "times": "7/2", "rev-vdW-DF2": [0.81, 1.22, 0.1, 2.4, 3.9], "r²SCAN+rVV10": [0.9, 1.28, -0.5, 1.9, 3.5], "optB88-vdW": [0.82, 1.21, 0.2, 2.4, 4.0], "RPBE": [0.94, 1.32, -1.0, 1.4, 3.1], "bonds_at_the_saddle": "Mo–O 2.89 Å", "log10_prefactor": 13.1}, {"step": "3/4 Mo5Si3(s) → 5/4 Mo3Si(s) + Si*", "times": "7/2", "reaction_energy_eV": {"rev-vdW-DF2": 0.36, "r²SCAN+rVV10": 0.43, "optB88-vdW": 0.37, "RPBE": 0.46}}, {"step": "MoO* → Mo(s) + O*, as at a kink, with no saddle by assumption", "times": "7/2", "reaction_energy_eV": {"rev-vdW-DF2": -0.57, "r²SCAN+rVV10": -0.6, "optB88-vdW": -0.57, "RPBE": -0.37}}, {"step": "3 Mo(s) + Si* → Mo3Si(s)", "times": "7/6", "reaction_energy_eV": {"r²SCAN+rVV10": -1.03, "optB88-vdW": -0.8, "RPBE": -0.95}}, {"step": "Cl* + Si* → SiCl*", "times": "7/3", "rev-vdW-DF2": [0.14, 0.37, 8.5, 9.2, 9.6], "r²SCAN+rVV10": [0.07, 0.43, 7.8, 8.7, 9.2], "optB88-vdW": [0.07, 0.35, 8.7, 9.4, 9.8], "RPBE": [-0.12, 0.26, 9.6, 10.1, 10.5], "bonds_at_the_saddle": "Si–Cl 2.30 Å", "log10_prefactor": 12.5}, {"step": "SiCl* + Cl* → SiCl2*", "times": "7/3", "rev-vdW-DF2": [-0.01, 0.41, 8.0, 8.8, 9.3], "r²SCAN+rVV10": [0.02, 0.48, 7.3, 8.2, 8.8], "optB88-vdW": [-0.05, 0.39, 8.2, 9.0, 9.5], "RPBE": [0.03, 0.33, 8.8, 9.5, 9.9], "bonds_at_the_saddle": "Cl–Si 2.25 Å", "log10_prefactor": 12.4}, {"step": "SiCl2* + Cl* → SiCl3*", "times": "7/3", "rev-vdW-DF2": [-0.09, 0.25, 10.3, 10.8, 11.1], "r²SCAN+rVV10": [-0.09, 0.33, 9.4, 10.0, 10.5], "optB88-vdW": [-0.14, 0.22, 10.6, 11.0, 11.3], "RPBE": [-0.15, 0.29, 9.8, 10.4, 10.8], "bonds_at_the_saddle": "Si–Cl 3.01 Å", "log10_prefactor": 12.9}]}, {"dose": "SiCl4", "sum": "3/8 Mo3Si(s) + SiCl4(g) + O* → 1/8 Mo5Si3(s) + 1/2 MoO2Cl2(g) + SiCl3*", "steps": [{"step": "SiCl4(g) → SiCl4*", "rev-vdW-DF2": [-0.43, 0.0, 4.8, 4.8, 4.7], "r²SCAN+rVV10": [-0.47, 0.0, 4.8, 4.8, 4.7], "optB88-vdW": [-0.54, 0.0, 4.8, 4.8, 4.7], "RPBE": [0.3, 0.3, -1.7, -0.9, -0.3]}, {"step": "SiCl4* → SiCl3* + Cl*", "note": "Its top is the highest of several saddles.", "rev-vdW-DF2": [-1.21, 0.26, 9.4, 9.9, 10.2], "r²SCAN+rVV10": [-1.04, 0.35, 8.4, 9.1, 9.5], "optB88-vdW": [-1.14, 0.33, 8.7, 9.3, 9.7], "RPBE": [-0.78, 0.62, 5.5, 6.7, 7.5], "bonds_at_the_saddle": "Si–Cl 2.14 Å", "log10_prefactor": 12.2}, {"step": "MoO2Cl2* → MoO2Cl2(g)", "times": "1/2", "rev-vdW-DF2": [2.97, 2.97, -12.4, -7.0, -3.3], "r²SCAN+rVV10": [3.19, 3.19, -14.7, -8.9, -4.9], "optB88-vdW": [2.95, 2.95, -12.2, -6.9, -3.2], "RPBE": [0.97, 0.97, 8.9, 10.6, 11.7], "log10_prefactor": 19.1}, {"step": "MoO2Cl* + Cl* → MoO2Cl2*", "times": "1/2", "rev-vdW-DF2": [0.13, 0.43, 7.5, 8.4, 8.9], "r²SCAN+rVV10": [0.15, 0.45, 7.4, 8.2, 8.8], "optB88-vdW": [0.12, 0.44, 7.5, 8.3, 8.9], "RPBE": [0.59, 0.59, 5.9, 7.0, 7.8], "bonds_at_the_saddle": "Mo–Cl 3.25 Å", "log10_prefactor": 12.1}, {"step": "MoO2* + Cl* → MoO2Cl*", "times": "1/2", "rev-vdW-DF2": [0.09, 0.45, 8.1, 9.0, 9.5], "r²SCAN+rVV10": [0.0, 0.44, 8.3, 9.1, 9.6], "optB88-vdW": [0.08, 0.43, 8.3, 9.1, 9.7], "RPBE": [0.13, 0.58, 6.8, 7.8, 8.6], "bonds_at_the_saddle": "Mo–Cl 3.69 Å", "log10_prefactor": 12.9}, {"step": "1/3 Mo5Si3(s) → 5/3 Mo(s) + Si*", "times": "3/10", "reaction_energy_eV": {"rev-vdW-DF2": 0.64, "r²SCAN+rVV10": 0.76, "optB88-vdW": 0.61, "RPBE": 0.73}}, {"step": "Mo(s) + O* → MoO*, as at a kink, with no saddle by assumption", "times": "1/2", "reaction_energy_eV": {"rev-vdW-DF2": 0.57, "r²SCAN+rVV10": 0.6, "optB88-vdW": 0.57, "RPBE": 0.37}}, {"step": "MoO* + O* → MoO2*", "times": "1/2", "rev-vdW-DF2": [-0.81, 0.41, 8.6, 9.4, 9.9], "r²SCAN+rVV10": [-0.9, 0.38, 8.9, 9.6, 10.1], "optB88-vdW": [-0.82, 0.4, 8.7, 9.4, 10.0], "RPBE": [-0.94, 0.38, 8.9, 9.6, 10.1], "bonds_at_the_saddle": "Mo–O 2.89 Å", "log10_prefactor": 12.9}, {"step": "5/4 Mo3Si(s) + Si* → 3/4 Mo5Si3(s)", "times": "3/10", "reaction_energy_eV": {"rev-vdW-DF2": -0.36, "r²SCAN+rVV10": -0.43, "optB88-vdW": -0.37, "RPBE": -0.46}}]}, {"dose": "H2", "sum": "25/6 Mo3Si(s) + 10/3 SiCl3* + 11 H2(g) + 6 O* → 5/2 Mo5Si3(s) + 10 HCl(g) + 6 H2O(g)", "steps": [{"step": "SiCl3* → SiCl2* + Cl*", "times": "10/3", "rev-vdW-DF2": [0.09, 0.33, 9.5, 10.1, 10.6], "r²SCAN+rVV10": [0.09, 0.42, 8.7, 9.4, 10.0], "optB88-vdW": [0.14, 0.35, 9.3, 10.0, 10.4], "RPBE": [0.15, 0.45, 8.3, 9.2, 9.7], "bonds_at_the_saddle": "Si–Cl 3.01 Å", "log10_prefactor": 13.1}, {"step": "SiCl2* → SiCl* + Cl*", "times": "10/3", "rev-vdW-DF2": [0.01, 0.42, 8.3, 9.1, 9.6], "r²SCAN+rVV10": [-0.02, 0.46, 7.8, 8.7, 9.3], "optB88-vdW": [0.05, 0.44, 8.1, 8.9, 9.5], "RPBE": [-0.03, 0.31, 9.5, 10.0, 10.4], "bonds_at_the_saddle": "Cl–Si 2.25 Å", "log10_prefactor": 12.7}, {"step": "H2(g) → H2*", "times": "11", "rev-vdW-DF2": [-0.38, 0.0, 5.8, 5.7, 5.7], "r²SCAN+rVV10": [-0.45, 0.0, 5.8, 5.7, 5.7], "optB88-vdW": [-0.32, 0.0, 5.8, 5.7, 5.7], "RPBE": [-0.16, 0.0, 4.8, 4.7, 4.7]}, {"step": "SiCl* → Cl* + Si*", "times": "10/3", "rev-vdW-DF2": [-0.14, 0.24, 10.0, 10.4, 10.7], "r²SCAN+rVV10": [-0.07, 0.36, 8.7, 9.3, 9.8], "optB88-vdW": [-0.07, 0.27, 9.6, 10.1, 10.5], "RPBE": [0.12, 0.39, 8.4, 9.1, 9.6], "bonds_at_the_saddle": "Si–Cl 2.30 Å", "log10_prefactor": 12.5}, {"step": "H2* + O* → OH* + H*", "times": "11", "rev-vdW-DF2": [0.16, 0.51, 7.7, 8.6, 9.2], "r²SCAN+rVV10": [0.08, 0.5, 7.8, 8.6, 9.2], "optB88-vdW": [0.2, 0.52, 7.6, 8.5, 9.1], "RPBE": [-0.05, 0.49, 7.9, 8.7, 9.3], "bonds_at_the_saddle": "H–H 0.95 Å, H–O 1.37 Å", "log10_prefactor": 13.0}, {"step": "Cl* + H* → HCl*", "times": "10", "rev-vdW-DF2": [0.92, 4.7, 6.5, 7.7], "r²SCAN+rVV10": [0.9, 0.96, 4.3, 6.1, 7.4], "optB88-vdW": [0.83, 0.88, 5.1, 6.8, 8.0], "RPBE": [0.72, 0.74, 6.5, 8.0, 9.1], "bonds_at_the_saddle": "Cl–H 1.33 Å", "log10_prefactor": 14.6}, {"step": "HCl* → HCl(g)", "times": "10", "rev-vdW-DF2": [0.29, 0.29, 11.6, 12.0, 12.2], "r²SCAN+rVV10": [0.32, 0.32, 11.2, 11.7, 12.0], "optB88-vdW": [0.3, 0.3, 11.5, 11.9, 12.2], "RPBE": [-0.12, 0.0, 13.0, 13.1, 13.1], "log10_prefactor": 14.5}, {"step": "2 OH* → H2O* + O*", "times": "6", "rev-vdW-DF2": [0.32, 0.32, 8.4, 9.1, 9.6], "r²SCAN+rVV10": [0.36, 0.36, 8.0, 8.7, 9.3], "optB88-vdW": [0.35, 0.35, 8.1, 8.8, 9.4], "RPBE": [0.6, 0.6, 5.4, 6.6, 7.5], "bonds_at_the_saddle": "O–H 1.22 Å, H–O 1.22 Å", "log10_prefactor": 11.9}, {"step": "H2O* → H2O(g)", "times": "6", "rev-vdW-DF2": [0.6, 0.6, 9.9, 10.8, 11.4], "r²SCAN+rVV10": [0.7, 0.7, 8.9, 10.0, 10.7], "optB88-vdW": [0.6, 0.6, 9.8, 10.8, 11.4], "RPBE": [0.2, 0.2, 13.0, 13.1, 13.1], "log10_prefactor": 16.1}, {"step": "H* + O* → OH*", "rev-vdW-DF2": [-0.04, 0.97, 3.9, 5.6, 6.8], "r²SCAN+rVV10": [-0.08, 1.03, 3.3, 5.1, 6.4], "optB88-vdW": [-0.07, 0.99, 3.7, 5.5, 6.7], "RPBE": [-0.34, 0.9, 4.6, 6.2, 7.3], "bonds_at_the_saddle": "O–H 1.38 Å", "log10_prefactor": 14.1}, {"step": "5/4 Mo3Si(s) + Si* → 3/4 Mo5Si3(s)", "times": "10/3", "values": "as above"}]}]}, "competing_reactions": {"fastest_steps_of_each_reactant_and_ligand": {"MoO2Cl2*": [{"step": "MoO2Cl2* → MoO2Cl* + Cl*", "values": "as above"}, {"step": "MoO2Cl2* → MoOCl2* + O*", "rev-vdW-DF2": [0.03, 0.72, 5.9, 7.2, 8.2], "r²SCAN+rVV10": [0.09, 0.72, 5.9, 7.3, 8.2], "optB88-vdW": [0.02, 0.7, 6.1, 7.4, 8.3], "RPBE": [-0.2, 0.55, 7.7, 8.7, 9.5], "bonds_at_the_saddle": "Mo–O 2.71 Å", "log10_prefactor": 13.6}, {"step": "MoO2Cl2* + Si* → MoO2Cl* + SiCl*", "rev-vdW-DF2": [0.01, 0.83, 3.7, 5.2, 6.3], "r²SCAN+rVV10": [-0.08, 0.79, 4.1, 5.6, 6.6], "optB88-vdW": [-0.04, 0.82, 3.7, 5.3, 6.3], "RPBE": [-0.71, 0.68, 5.3, 6.6, 7.5], "bonds_at_the_saddle": "Mo–Cl 3.60 Å, Cl–Si 2.19 Å", "log10_prefactor": 12.5}, {"step": "MoO2Cl2* → MoO2Cl2(g)", "values": "as above"}], "SiCl4*": [{"step": "SiCl4* → SiCl4(g)", "rev-vdW-DF2": [0.43, 0.43, 11.7, 12.3, 12.7], "r²SCAN+rVV10": [0.47, 0.47, 11.3, 11.9, 12.4], "optB88-vdW": [0.54, 0.54, 10.6, 11.3, 11.9], "RPBE": [-0.3, 0.0, 13.0, 13.1, 13.1], "log10_prefactor": 16.1}, {"step": "SiCl4* → SiCl3* + Cl*", "values": "as above"}], "H2*": [{"step": "H2* → H2(g)", "rev-vdW-DF2": [0.38, 0.38, 11.6, 12.2, 12.5], "r²SCAN+rVV10": [0.45, 0.45, 10.9, 11.5, 12.0], "optB88-vdW": [0.32, 0.32, 12.2, 12.6, 12.9], "RPBE": [0.16, 0.16, 13.0, 13.1, 13.1], "log10_prefactor": 15.5}, {"step": "H2* → 2 H*", "rev-vdW-DF2": [0.2, 0.24, 10.7, 11.1, 11.3], "r²SCAN+rVV10": [0.16, 0.26, 11.1, 11.4, 11.6], "optB88-vdW": [0.27, 0.27, 9.9, 10.4, 10.7], "RPBE": [0.3, 0.3, 9.7, 10.2, 10.6], "bonds_at_the_saddle": "H–H 1.39 Å", "log10_prefactor": 13.2}, {"step": "H2* + O* → OH* + H*", "values": "as above"}]}, "the_precursor_alone": {"about": "One dose and purge of the precursor on the clean face at 400 °C, in rev-vdW-DF2's simulation.", "gases_given_off_less_taken_up_per_nm2": {"MoO2Cl2(g)": -10, "MoOCl3(g)": 5.8, "SiCl4(g)": 0.6, "MoCl4(g)": 0.014}, "left_on_each_nm2": {"O*": 14, "SiO*": 0.17}, "one_of_its_routes": "MoO2Cl2(g) → 1/3 Mo(s) + 2/3 MoOCl3(g) + 4/3 O*", "steps": [{"step": "MoO2Cl2(g) → MoO2Cl2*", "values": "as above"}, {"step": "MoO2Cl2* → MoO2Cl* + Cl*", "values": "as above"}, {"step": "MoO2Cl* → MoOCl* + O*", "rev-vdW-DF2": [0.12, 0.81, 4.6, 6.1, 7.1], "r²SCAN+rVV10": [0.15, 0.85, 4.2, 5.7, 6.8], "optB88-vdW": [0.12, 0.8, 4.7, 6.2, 7.2], "RPBE": [0.18, 0.99, 2.6, 4.4, 5.7], "bonds_at_the_saddle": "Mo–O 2.42 Å", "log10_prefactor": 13.2}, {"step": "MoOCl* → MoO* + Cl*", "times": "1/3", "rev-vdW-DF2": [0.6, 3.1, 4.7, 5.9], "r²SCAN+rVV10": [0.75, 0.97, 2.0, 3.8, 5.1], "optB88-vdW": [0.62, 0.89, 2.9, 4.6, 5.7], "RPBE": [0.63, 1.02, 1.5, 3.4, 4.7], "bonds_at_the_saddle": "Mo–Cl 3.73 Å", "log10_prefactor": 12.4}, {"step": "MoOCl* + Cl* → MoOCl2*", "times": "2/3", "rev-vdW-DF2": [0.03, 0.17, 10.4, 10.7, 10.9], "r²SCAN+rVV10": [0.09, 0.21, 9.9, 10.3, 10.6], "optB88-vdW": [0.02, 0.16, 10.5, 10.8, 11.0], "RPBE": [0.2, 0.41, 7.8, 8.5, 9.1], "bonds_at_the_saddle": "Mo–Cl 2.75 Å", "log10_prefactor": 12.2}, {"step": "MoOCl2* + Cl* → MoOCl3*", "times": "2/3", "rev-vdW-DF2": [0.19, 0.33, 8.8, 9.4, 9.9], "r²SCAN+rVV10": [0.18, 0.35, 8.6, 9.3, 9.7], "optB88-vdW": [0.19, 0.31, 9.0, 9.6, 10.0], "RPBE": [0.49, 0.49, 7.0, 8.0, 8.7], "bonds_at_the_saddle": "Mo–Cl 3.65 Å", "log10_prefactor": 12.4}, {"step": "MoOCl3* → MoOCl3(g)", "times": "2/3", "rev-vdW-DF2": [3.24, 3.24, -13.8, -8.0, -3.9], "r²SCAN+rVV10": [3.25, 3.25, -13.9, -8.0, -4.0], "optB88-vdW": [3.18, 3.18, -13.2, -7.4, -3.4], "RPBE": [1.2, 1.2, 8.0, 10.0, 11.4], "log10_prefactor": 20.5}, {"step": "MoO* → Mo(s) + O*, as at a kink, with no saddle by assumption", "times": "1/3", "values": "as above"}]}, "by_thermodynamics": {"about": "Each reactant's most favourable overall reaction by itself or with the film, whatever its rate, among the calculated solids and this network's gases, by rev-vdW-DF2's free energy at 300 °C.", "MoO2Cl2": {"reaction": "Mo3Si(s) + MoO2Cl2(g) → MoCl2(s) + SiO2(s) + 3 Mo(s)", "electronic energy, and free energy at 200, 300 and 400 °C with each gas at 1 bar, in eV": {"rev-vdW-DF2": [-3.62, -2.4, -2.17, -1.94], "r²SCAN+rVV10": [-4.18, -2.96, -2.73, -2.5], "optB88-vdW": [-4.03, -2.81, -2.58, -2.35], "RPBE": [-2.01, -0.79, -0.56, -0.33]}, "agreement": "The functionals agree on the sign at 300 °C, where they differ by up to 2.17 eV, or 108% of its mean size."}, "SiCl4": "none", "H2": "none"}, "decomposition_in_the_gas": {"method": "Single points in Gaussian bases in our DFT code, on PBE0-D3(BJ) structures, for the single steps that a search with the learned potential OrbMol-v2 found likeliest. Saddles have transition-state theory's rates, and bonds that break without one a ceiling, from rejoining at every collision. The rates are for 10 Pa of the vapour in 100 Pa of N2, and are forward ones alone, so less is lost where the products rejoin. Surfaces, chains and routes of several steps aren't counted, and can be far faster. Against 5 measured rates of silanes' and aluminium alkyls' eliminations at high pressure, the rates were off by a mean factor of 18.1 in ωB97M-V, 19.8 in PBE0-D3(BJ) and 86.0 in r²SCAN-D4. As free-energy barriers, in ωB97M-V, 8 differences between them of over 0.2 eV (0.68 on average) were 29% off, and 100% had the right sign. So ωB97M-V missed our pass mark (tenfold, with differences under 50% off and 85% right in sign). No transition metal's rate was checked, nor the slowing at low pressure. These rates aren't in the simulation.", "MoO2Cl2": {"fastest_at_400_°C": "MoO2Cl2 → MoO2Cl + Cl", "log10 of a ceiling on the calculated channels' forward rate per second at 200, 300 and 400 °C": {"ωB97M-V": [-27.8, -20.4, -15.4], "PBE0-D3(BJ)": [-28.8, -21.3, -16.1], "r²SCAN-D4": [-30.6, -22.7, -17.2], "ωB97M(2)": [-29.0, -21.4, -16.2], "CCSD(T)": [-27.8, -20.5, -15.4]}}, "SiCl4": {"fastest_at_400_°C": "SiCl4 → SiCl3 + Cl", "log10 of a ceiling on the calculated channels' forward rate per second at 200, 300 and 400 °C": {"ωB97M-V": [-33.7, -25.2, -19.3], "PBE0-D3(BJ)": [-31.8, -23.6, -18.0], "r²SCAN-D4": [-31.6, -23.5, -17.9], "ωB97M(2)": [-33.3, -24.9, -19.1], "CCSD(T)": [-32.7, -24.4, -18.6]}}, "H2": {"fastest_at_400_°C": "H2 → 2 H", "log10 of a ceiling on the calculated channels' forward rate per second at 200, 300 and 400 °C": {"ωB97M-V": [-39.8, -31.6, -25.8], "PBE0-D3(BJ)": [-38.0, -30.1, -24.5], "r²SCAN-D4": [-39.4, -31.3, -25.6], "ωB97M(2)": [-39.8, -31.6, -25.8], "CCSD(T)": [-40.2, -31.9, -26.1]}}}}, "simulated_growth": {"about": "Simulated every 25 °C. Growth is the metal's atoms a nm² in the last cycle, and counts from 0.15. It's unlimited, as in chemical vapour deposition, if it's over 30 or if a dose of the precursor by itself still deposits over a quarter as much after 200 to 1,900 s of it, on the shared steps, which lack any traps or routes that this cycle's add. That deposit may then still be changing, by tenfold or more. What one reactant deposits otherwise is named at about that share, and etching is a net loss of the metal. Such rates assume an endless supply of gas. Self-limited growth needn't be saturated, since the cycle may clear the residues that stop a reactant by itself. A window is where growth is self-limited, the metal's share of the deposit is within 9 at.% of the film's, the precursor doesn't go on depositing with its residues, and no foreign solid is named. One is named only if it's favoured at the end of every dose (in unlimited growth, of the precursor's), among the elements and the incomplete set of compounds, nearly all binary, that were calculated. The face also has to hold over one atom a nm² of each of its foreign elements, even if only in whole ligands, so a solid may be favoured within a window too. Of several, the one that gains most for each of its atoms is named, though another may be more stable. All four functionals put every checked deposition from a halide, a carbonyl or RuO4 too far uphill, by about half of its enthalpy's mean size, so a lack of growth, or etching, may be false even where they agree.", "doubt": "SiO leaves as fast as its vapour pressure in the model allows at 550 to 650 °C in rev-vdW-DF2; 575 to 650 °C in optB88-vdW; 425 °C in RPBE. That rate is an upper bound, and the pressure can be several powers of ten off, so any etching, onset or end of growth there is unsure. At 325 °C in optB88-vdW the cycles don't settle, but swing, and their mean is given. Such swings need the model's uniform layer, and may not be real. Up to 400 °C the film is etched as MoOCl3 in only some functionals (400 °C in optB88-vdW), so that may be their error. In rev-vdW-DF2 at 325 °C a dose converts or removes nearly all of the main solid in the one layer within reach, so with a deeper reach it might go on. Near or below the simulated amounts of O*, DFT's layers rebuild the face or react, so their saturation is unsure, and a real face may go on reacting.", "rev-vdW-DF2": {"outcomes": {"50 to 200 °C": "no growth of Mo3Si, with solid SiO2 favoured", "225 to 300 °C": "self-limited growth, with solid SiO2 favoured", "325 °C": "self-limited growth, with solid SiO2 favoured; a dose converts or removes nearly all of the main solid within reach, so the amounts may depend on that assumed depth", "350 to 425 °C": "self-limited growth, with solid SiO2 favoured", "450 °C": "etching, with solid SiO2 favoured", "475 to 525 °C": "etching", "550 to 650 °C": "etching; a dose converts or removes nearly all of the main solid within reach, so the amounts may depend on that assumed depth"}, "°C": [100, 150, 200, 250, 300, 350, 400], "Mo in a cycle": [0, 0.0075, 0.12, 0.38, 0.67, 0.77, 1.0], "Si in a cycle": [0, 0, 0.04, 0.12, 0.24, 0.33, 0.38], "Mo from the precursor alone": [0.0071, 0, 0, 0, -0.01, 0, 0], "still_changing_in_the_last_cycle": "100 °C", "at_200_°C_where_the_cycles_give_no_growth": {"left_on_each_nm2": {"O*": 14, "SiCl3*": 0.36, "SiO*": 0.055}, "most_limiting_step": "2 OH* → H2O* + O*, in the dose and purge of H2. Its barrier on the bare face is 0.32 eV. Made ten times faster both ways, it raises the growth a few cycles later from 0.12 to 0.32, the most of 15 tried that pile up no residue. Over the last 20 of 200 more cycles the mean growth is 0.32 with that haste, and 0.12 without."}}, "r²SCAN+rVV10": {"outcomes": {"50 to 275 °C": "no growth of Mo3Si, with solid SiO2 favoured", "300 to 400 °C": "self-limited growth, off the film's composition, with solid SiO2 favoured", "425 to 500 °C": "self-limited growth, with solid SiO2 favoured", "525 to 550 °C": "self-limited growth", "575 °C": "no growth of Mo3Si", "600 to 625 °C": "etching", "650 °C": "etching; a dose converts or removes nearly all of the main solid within reach, so the amounts may depend on that assumed depth"}, "°C": [100, 150, 200, 250, 300, 350, 400], "Mo in a cycle": [0, 0, 0.056, 0.085, 0.25, 0.77, 1.5], "Si in a cycle": [0, 0, 0, 0.0089, 0.013, 0.0082, 0.22], "Mo from the precursor alone": [0, 0.028, 0, 0, 0, 0, 0], "still_changing_in_the_last_cycle": "575 °C", "at_275_°C_where_the_cycles_give_no_growth": {"left_on_each_nm2": {"O*": 14}, "most_limiting_step": "2 OH* → H2O* + O*, in the dose and purge of H2. Its barrier on the bare face is 0.36 eV. Made ten times faster both ways, it raises the growth a few cycles later from 0.14 to 0.76, the most of 15 tried that pile up no residue. Over the last 20 of 200 more cycles the mean growth is 0.76 with that haste, and 0.14 without."}}, "optB88-vdW": {"outcomes": {"50 to 175 °C": "no growth of Mo3Si, with solid SiO2 favoured", "200 to 275 °C": "no growth of Mo3Si, with solid MoO2 favoured", "300 to 375 °C": "no growth of Mo3Si, with solid SiO2 favoured", "400 to 450 °C": "etching, with solid SiO2 favoured", "475 °C": "etching", "500 to 650 °C": "etching; a dose converts or removes nearly all of the main solid within reach, so the amounts may depend on that assumed depth"}, "°C": [100, 150, 200, 250, 300, 350, 400], "Mo in a cycle": [0, 0, 0.024, 0.044, 0.14, 0.006, -0.58], "Si in a cycle": [0, -0.01, 0, 0, 0, 0, -0.2], "Mo from the precursor alone": [0.008, 0, 0, 0, 0, 0, 0], "earlier_cycles_that_did_grow_where_the_last_doesn't,_if_ten_or_more": {"225 °C": 10}, "where_the_layer_swings_from_cycle_to_cycle_so_that_the_last_ones'_mean_is_given": "325 °C", "at_375_°C_where_the_cycles_give_no_growth": {"left_on_each_nm2": {"O*": 9.8}}}, "RPBE": {"outcomes": {"50 to 350 °C": "no growth of Mo3Si, with solid SiO2 favoured", "375 to 450 °C": "self-limited growth, off the film's composition, with solid SiO2 favoured", "475 to 500 °C": "self-limited growth, off the film's composition", "525 °C": "no growth of Mo3Si", "550 to 600 °C": "etching", "625 to 650 °C": "etching; a dose converts or removes nearly all of the main solid within reach, so the amounts may depend on that assumed depth"}, "°C": [100, 150, 200, 250, 300, 350, 400], "Mo in a cycle": [0, 0, 0, 0.011, 0.036, 0.096, 0.26], "Si in a cycle": [0, 0, 0, 0, 0, 0, 0], "Mo from the precursor alone": [0, 0, 0, 0, 0, 0, -0.032], "at_350_°C_where_the_cycles_give_no_growth": {"left_on_each_nm2": {"MoO2*": 3.8, "O*": 1.1}, "most_limiting_step": "2 OH* → H2O* + O*, in the dose and purge of H2. Its barrier on the bare face is 0.60 eV. Made ten times faster both ways, it raises the growth a few cycles later from 0.096 to 0.36, the most of 8 tried that pile up no residue. Over the last 20 of 200 more cycles the mean growth is 0.35 with that haste, and 0.096 without."}}, "rev-vdW-DF2, if every adsorbate crowds every other": {"50 to 275 °C": "no growth of Mo3Si, with solid SiO2 favoured", "300 to 375 °C": "self-limited growth, off the film's composition, with solid SiO2 favoured", "400 to 600 °C": "self-limited growth, off the film's composition", "625 to 650 °C": "etching; a dose converts or removes nearly all of the main solid within reach, so the amounts may depend on that assumed depth"}, "rev-vdW-DF2, if a metal atom can join or leave the film with one halogen, as at a kink": {"50 to 175 °C": "no growth of Mo3Si, with solid SiO2 favoured", "200 to 250 °C": "self-limited growth, off the film's composition, with solid SiO2 favoured", "275 °C": "self-limited growth, with solid SiO2 favoured", "300 °C": "self-limited growth, off the film's composition, with solid SiO2 favoured; a dose converts or removes nearly all of the main solid within reach, so the amounts may depend on that assumed depth", "325 to 425 °C": "self-limited growth, with solid SiO2 favoured", "450 °C": "etching, with solid SiO2 favoured", "475 to 525 °C": "etching", "550 to 650 °C": "etching; a dose converts or removes nearly all of the main solid within reach, so the amounts may depend on that assumed depth"}}, "one_simulated_cycle": {"about": "Cycle 18 of rev-vdW-DF2's simulation at 325 °C, on each nm². Only the largest amounts are given.", "doses": [{"dose": "MoO2Cl2", "gases_given_off_less_taken_up": {"MoO2Cl2(g)": -3.0, "MoOCl3(g)": 1.4, "SiCl4(g)": 0.082}, "left_after_its_purge": {"O*": 14, "SiCl3*": 0.46, "SiO*": 0.31}, "change_in_solids": {"Mo3Si(s)": 2.1, "Mo5Si3(s)": -0.97, "Mo(s)": 0.094}}, {"dose": "SiCl4", "gases_given_off_less_taken_up": {"MoO2Cl2(g)": 0.81, "SiCl4(g)": -0.48, "SiCl2(g)": 0.013}, "left_after_its_purge": {"O*": 12, "SiCl3*": 0.52, "SiO*": 0.45}, "change_in_solids": {"Mo3Si(s)": -0.83, "Mo5Si3(s)": 0.35, "Mo(s)": -0.092}}, {"dose": "H2", "gases_given_off_less_taken_up": {"H2(g)": -3.7, "H2O(g)": 2.9, "HCl(g)": 1.5, "SiHCl3(g)": 0.034}, "left_after_its_purge": {"O*": 9.4}, "change_in_solids": {"Mo3Si(s)": -1.2, "Mo5Si3(s)": 0.69}}]}, "simulated_window_up_to_400_°C": {"rev-vdW-DF2": "none", "r²SCAN+rVV10": "none", "optB88-vdW": "none", "RPBE": "none", "agreement": "No functional has one.", "rev-vdW-DF2, if every adsorbate crowds every other": "none", "rev-vdW-DF2, if a metal atom can join or leave the film with one halogen, as at a kink": "none", "self-limited growth, without the window's other conditions": {"rev-vdW-DF2": "225 to 400 °C", "r²SCAN+rVV10": "300 to 400 °C", "optB88-vdW": "none", "RPBE": "375 to 400 °C"}}}